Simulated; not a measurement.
{"formula": "Na2InSbCl6", "space_group": "R3", "property": "Bader charges", "method": {"name": "r²SCAN+rVV10, with Bader's analysis of the density", "program": "our DFT code", "known_error": "In our tests on over 100 crystals, our DFT code's and VASP's mean charges of an element differed by 0.01 e in the median, and by about 0.3 e at most, in perchlorates, where our DFT code's match a calculation with all the electrons."}, "notes": ["Sites are numbered by element in the order of the structure's list, and are given only where an element's atoms differ by 0.05 e or more.", "A Bader charge is not an oxidation state: in a salt it's usually smaller, and in an alloy it also counts how the atoms share the space.", "Our own script averages the atoms' charges, and gives any maximum of the density on a bond between two like atoms of a non-metal or metalloid to those atoms.", "The values leave out spin–orbit coupling.", "The remaining notes are on the crystal's structure and ground state.", "The gap of a halide in r²SCAN+rVV10 is typically 25 to 35% too narrow, by our tests.", "With spin–orbit coupling a gap in r²SCAN+rVV10 is usually too narrow, so it needn't be nearer the real one than the gap without."], "values": {"mean_charges_e": {"Na": 0.88, "In": 0.82, "Sb": 1.7, "Cl": -0.71}, "charges_of_unlike_sites_e": {"Cl1": -0.74, "Cl2": -0.69}, "mean_basin_volumes_Å3": {"Na": 9.2, "In": 31.2, "Sb": 19.8, "Cl": 34.2}}, "structure": {"cell": {"a": 7.15, "c": 18.832}, "sites": [["Na", "3a", 0, 0, 0], ["Na", "3a", 0, 0, 0.479], ["In", "3a", 0, 0, 0.1973], ["Sb", "3a", 0, 0, 0.678], ["Cl", "9b", 0.0157, 0.3459, 0.7506], ["Cl", "9b", 0.03, 0.6073, 0.257]], "relaxed_in": "r²SCAN+rVV10", "starting_structure": "a calculated one from the Alexandria database"}, "ground_state": {"method": "r²SCAN+rVV10", "program": "our DFT code", "energy_above_hull_meV_per_atom": 134, "magnetic_order": "none"}, "run_times": {"this_property": ["Our DFT code, r²SCAN+rVV10 single point with Bader charges (10 atoms, 162 k-points): 18 s on 4 vCPUs (AMD EPYC)."]}}